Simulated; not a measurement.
{"formula": "Y", "space_group": "P6_3/mmc", "property": "the elastic constants, and the bulk, shear and Young's moduli", "method": {"name": "small strains, starting from the crystal as relaxed in LDA", "program": "our DFT code", "run_in": "LDA", "as_run": ["Our DFT code strained the relaxed crystal, in LDA."], "in_general": "The cell is strained slightly along each independent direction, its atoms are relaxed, and the elastic constants are read from the stresses, in the ground state's own method and magnetic order. The moduli are Hill's means for a dense polycrystal at 0 K. They say how a perfect crystal gives at first, and nothing of when it yields or breaks. Our DFT code, VASP or ABINIT gives the forces and stresses, and our own scripts fit the constants to them. Outside our DFT code they also relax the atoms, and they correct VASP's stress for its cutoff."}, "notes": ["Our DFT code strained the relaxed crystal, in LDA."], "structure": {"cell": {"a": 3.541, "c": 5.511}, "sites": [["Y", "2c", "1/3", "2/3", 0.25]], "relaxed_in": "LDA", "starting_structure": "a measured one from the Crystallography Open Database"}, "values": {"bulk_modulus_in_GPa": 44, "shear_modulus_in_GPa": 25, "Young's_modulus_in_GPa": 64}, "notes_on_the_results": {"notes": ["Elastic constants in GPa (atoms relaxed under strains of about 2%, x along a and y in the plane of a and b): C₁₁ = 73.9, C₁₂ = 23.4, C₁₃ = 28.5, C₃₃ = 88.9, C₄₄ = 25.0.", "A polycrystal, by Hill's mean: bulk modulus 43.9 GPa, shear modulus 25.4 GPa, Young's modulus 64.0 GPa, Poisson's ratio 0.26."]}, "run_times": {"this_calculation": ["Our DFT code, LDA relaxation in a fixed cell for the elastic constants, 2 runs (2 atoms, 7,935 k-points, 1 step): 3 s each on 4 vCPUs (AMD EPYC).", "Our DFT code, LDA relaxation in a fixed cell for the elastic constants, 2 runs (2 atoms, 7,935 k-points, 3 steps): 13 to 29 s each on 16 vCPUs.", "Together these used 12 vCPU-minutes."]}}